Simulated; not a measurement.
{"material": "BePd on 3C-SiC(110)", "family": "contacts to silicon carbide", "design": {"semiconductor": "3C-SiC", "face": "(110)", "contact": "BePd"}, "name": "BePd on 3C-SiC(110)", "semiconductor": "3C-SiC", "semiconductor_face": "(110)", "contact": "BePd", "contact_structure": "relaxed from COD 9008808", "contact_space_group": "Pm-3m", "spin": "none, so any magnetic order is left out", "terminating_element": null, "segregated_element": null, "method": "Periodic cells of alternating semiconductor and contact, each with two interfaces and its own orientation of the contact, which takes the strain. The learned potential PET-MAD chose each cell's endings and arrangement. Our DFT code then relaxed all but the semiconductor's middle in r²SCAN (PAW, 480 eV). A barrier joins r²SCAN's Fermi level to the bulk's HSE06 band edges through the electrostatic potential in that middle, with spin–orbit coupling in the valence edge. It and the interface energy are means of the cell's two interfaces. The interface energy is against the bulk semiconductor and the strained contact, whose strain energy is the learned potential's, at the chemical potentials given, which are in the middle of any range that is left free, and against the pure element for any added atoms. That with no reservoir has each cell at the potentials that favour it least, of those that the two crystals allow. A relaxation has settled once its forces are under 0.12 eV/Å and the next step promises under 0.03 eV, or once they are under 0.35 eV/Å and two steps have gained under 0.03 eV.", "check_against_measurements": {"summary": "This method failed its comparison with measurements on such contacts. Against 8 published barriers of cleanly laid or reacted contacts on bare 6H-SiC, it was 0.39 eV off (root mean square), and 0.18 eV too high on average. Seven more, on oxygen-covered 3C-SiC, were 0.71 eV too low. Over all 15, the difference between two contacts was 0.51 eV off, which is worse than the 0.41 eV of predicting none, and had the right sign in only 12 of 23 pairs that differ by 0.2 eV or more. Most compounds, and interface energies, are unchecked. The calculated gaps are 0.11 to 0.14 eV under the measured ones in Hara's thesis (Kyoto University). So these values are this method's, and aren't known to be a real contact's.", "properties": {}}, "notes": ["with one cell, the barrier is that of the arrangement found, and another search could give a different one", "every interface is clean and at 0 K; the search lets the outer 3 to 4 Å of each crystal mix, which for a reactive metal can take up most or all of the contact, as that may be only 11 Å thick", "the search is short and can miss the lowest arrangement, and the barriers have no image lowering or band bending", "the k-mesh is shifted to leave out the zone's centre, so states at a band's very edge aren't sampled; a negative barrier means that the Fermi level lies in the band, and its size is rough", "VASP supplied the band edges' small steps from the k-mesh to the true extrema, and the spin–orbit shift"], "electron_barrier_eV": 0.69, "hole_barrier_eV": 1.54, "hse06_band_gap_eV": 2.22, "interface_energy_J_per_m2": 2.55, "interface_energy_with_no_reservoir_J_per_m2": 2.79, "values_are": "means over the cells", "cells_without_a_result": 0, "barrier_standard_error_eV": 0.27, "barrier_standard_error_is": "from the 0.27 eV by which such a contact's cells usually scatter", "chemical_potentials_against_the_elements_eV": {"Si": -0.36, "C": -0.36, "Be": -0.58, "Pd": -0.58}, "cells": [{"contact_face": "(210)", "contact_strains_percent": [3.2, -2.1], "area_angstrom2": 53.6, "formula": "C54Be29Pd30Si57", "electron_barrier_eV": 0.69, "hole_barrier_eV": 1.54, "interface_energy_J_per_m2": 2.55, "rough_electron_barriers_at_the_semiconductors_upper_and_lower_faces_from_the_field_in_its_middle_eV": [0.76, 0.61], "k_mesh": [4, 4, 1], "largest_force_eV_per_angstrom": 0.087, "relaxation_settled": true, "thickest_mixed_layer_angstrom": 0.0, "contact_atoms": 59, "contact_atoms_over_3.6_angstrom_from_the_semiconductors": 37, "structure_from_the_learned_potential": {"lattice_angstrom": [[6.157, 0.0, 0.0], [0.0, 8.707, 0.0], [-0.816, 1.789, 34.778]], "species": ["Be", "Be", "Be", "Pd", "Pd", "Pd", "Be", "Be", "Be", "Pd", "Pd", "Pd", "Be", "Be", "Pd", "Pd", "Be", "Pd", "Si", "Si", "C", "C", "Si", "Si", "C", "Si", "C", "Si", "Si", "C", "Si", "C", "Si", "C", "Si", "C", "Si", "C", "Si", "C", "Si", "C", "Si", "C", "Si", "C", "Si", "C", "Si", "C", "Si", "C", "Si", "C", "Si", "C", "Si", "C", "Si", "C", "Si", "C", "Si", "C", "Si", "C", "Si", "C", "Si", "C", "Si", "C", "Si", "C", "Si", "C", "Si", "C", "Si", "C", "Si", "C", "Si", "C", "Si", "C", "Si", "C", "Si", "C", "Si", "C", "Si", "C", "Si", "C", "Si", "C", "Si", "Si", "Si", "C", "C", "C", "C", "Si", "C", "C", "Si", "Si", "C", "Si", "Si", "C", "C", "Si", "Si", "C", "C", "Si", "C", "Si", "C", "C", "Si", "Si", "Si", "C", "Si", "Be", "Be", "Be", "Pd", "Pd", "Pd", "Pd", "Be", "Be", "Pd", "Pd", "Be", "Be", "Be", "Pd", "Pd", "Pd", "Be", "Be", "Be", "Pd", "Pd", "Pd", "Be", "Be", "Be", "Pd", "Pd", "Pd", "Be", "Be", "Be", "Pd", "Pd", "Pd", "Be", "Be", "Be", "Pd", "Pd", "Pd"], "cartesian_positions_angstrom": [[2.786, 2.038, -12.89], [2.784, 7.794, -12.892], [2.767, 4.869, -12.831], [4.652, 6.329, -12.445], [4.621, 0.502, -12.357], [4.654, 3.424, -12.299], [0.429, 4.771, -11.733], [0.388, 7.84, -11.765], [0.292, 2.033, -11.695], [2.166, 0.66, -11.127], [2.346, 6.336, -10.985], [2.22, 3.47, -10.925], [4.159, 4.846, -10.545], [4.135, 1.963, -10.51], [5.975, 6.194, -10.129], [5.922, 0.49, -9.922], [3.703, 8.488, -9.796], [5.983, 3.382, -9.416], [1.643, 1.88, -8.807], [1.571, 6.604, -8.449], [3.116, 7.61, -8.419], [0.007, 7.623, -8.358], [4.619, 6.59, -8.288], [4.139, 2.433, -8.241], [1.59, 5.363, -7.012], [0.003, 4.312, -7.036], [1.542, 1.114, -6.993], [6.129, 0.076, -6.947], [3.155, 4.276, -6.907], [4.559, 1.132, -6.896], [3.064, 0.008, -6.915], [4.638, 5.414, -6.873], [4.626, 6.541, -5.368], [3.071, 3.254, -5.347], [4.613, 2.184, -5.36], [3.071, 7.612, -5.386], [1.54, 6.51, -5.415], [6.159, 3.262, -5.43], [1.537, 2.179, -5.417], [6.162, 7.639, -5.404], [0.0, 0.0, -3.848], [4.618, 5.442, -3.848], [0.0, 4.354, -3.848], [4.618, 1.088, -3.848], [3.079, 0.0, -3.848], [1.539, 5.442, -3.848], [3.079, 4.354, -3.848], [1.539, 1.088, -3.848], [1.539, 2.177, -2.309], [0.0, 7.619, -2.309], [1.539, 6.531, -2.309], [0.0, 3.265, -2.309], [4.618, 2.177, -2.309], [3.079, 7.619, -2.309], [4.618, 6.531, -2.309], [3.079, 3.265, -2.309], [3.079, 4.354, -0.77], [1.539, 1.088, -0.77], [3.079, 0.0, -0.77], [1.539, 5.442, -0.77], [6.157, 4.354, -0.77], [4.618, 1.088, -0.77], [6.157, 0.0, -0.77], [4.618, 5.442, -0.77], [4.618, 6.531, 0.77], [3.079, 3.265, 0.77], [4.618, 2.177, 0.77], [3.079, 7.619, 0.77], [1.539, 6.531, 0.77], [0.0, 3.265, 0.77], [1.539, 2.177, 0.77], [0.0, 7.619, 0.77], [0.0, 0.0, 2.309], [4.618, 5.442, 2.309], [0.0, 4.354, 2.309], [4.618, 1.088, 2.309], [3.079, 0.0, 2.309], [1.539, 5.442, 2.309], [3.079, 4.354, 2.309], [1.539, 1.088, 2.309], [1.539, 2.177, 3.848], [0.0, 7.619, 3.848], [1.539, 6.531, 3.848], [0.0, 3.265, 3.848], [4.618, 2.177, 3.848], [3.079, 7.619, 3.848], [4.618, 6.531, 3.848], [3.079, 3.265, 3.848], [3.078, 4.354, 5.392], [1.54, 1.088, 5.391], [3.078, -0.002, 5.392], [1.54, 5.443, 5.394], [0.001, 4.354, 5.386], [4.618, 1.085, 5.383], [0.001, -0.002, 5.392], [4.618, 5.442, 5.388], [4.619, 2.172, 6.919], [0.001, 3.265, 6.918], [4.616, 6.53, 6.931], [1.539, 2.173, 6.936], [1.542, 6.531, 6.94], [3.077, 7.617, 6.935], [3.079, 3.264, 6.934], [0.001, 7.615, 6.935], [4.613, 1.067, 8.446], [0.005, 4.369, 8.45], [4.616, 5.449, 8.468], [1.538, 1.082, 8.481], [3.079, 4.361, 8.475], [0.004, -0.011, 8.479], [1.547, 5.452, 8.493], [3.071, -0.015, 8.486], [4.626, 2.188, 9.94], [-0.0, 3.265, 9.946], [3.074, 3.254, 10.013], [1.53, 2.181, 10.026], [4.611, 6.516, 10.038], [0.005, 7.586, 10.035], [3.083, 7.613, 10.057], [1.546, 6.507, 10.079], [4.681, 1.128, 11.473], [6.055, 4.308, 11.519], [1.547, 1.1, 11.531], [4.594, 5.444, 11.538], [6.152, 0.006, 11.539], [3.081, 4.353, 11.556], [3.107, 0.063, 11.577], [1.472, 5.37, 11.641], [5.102, 2.46, 12.78], [1.065, 6.59, 12.907], [4.671, 6.3, 13.088], [1.322, 0.773, 13.234], [2.764, 2.556, 13.55], [3.004, 7.915, 13.8], [2.57, 5.218, 13.833], [6.015, 7.985, 14.222], [4.332, 0.908, 14.53], [4.358, 3.824, 14.608], [0.124, 2.229, 14.846], [0.011, 5.241, 14.891], [1.959, 0.801, 15.473], [1.908, 3.774, 15.553], [1.793, 6.749, 15.518], [3.776, 2.31, 16.254], [3.758, 5.301, 16.24], [3.836, 8.128, 16.316], [5.652, 3.792, 16.742], [5.671, 6.705, 16.678], [5.679, 0.811, 16.685], [1.307, 5.248, 17.443], [1.301, 8.124, 17.374], [1.313, 2.308, 17.4], [3.156, 3.824, 18.075], [3.168, 6.686, 18.128], [3.166, 0.845, 18.095], [5.029, 5.233, 18.688], [5.074, 8.128, 18.737], [5.031, 2.331, 18.673], [0.73, 3.772, 19.275], [0.734, 6.677, 19.317], [0.726, 0.879, 19.3], [2.575, 5.234, 19.975], [2.566, 8.134, 19.921], [2.564, 2.33, 19.926], [4.422, 3.75, 20.557], [4.445, 6.682, 20.564], [4.443, 0.885, 20.539], [0.118, 5.212, 21.192], [0.174, 8.131, 21.223], [0.116, 2.333, 21.159]]}, "structure_relaxed_in_r2scan": {"lattice_angstrom": [[6.157, 0.0, 0.0], [0.0, 8.707, 0.0], [-0.706, 1.792, 34.812]], "species": ["Be", "Be", "Be", "Pd", "Pd", "Pd", "Be", "Be", "Be", "Pd", "Pd", "Pd", "Be", "Be", "Pd", "Pd", "Be", "Pd", "Si", "Si", "C", "C", "Si", "Si", "C", "Si", "C", "Si", "Si", "C", "Si", "C", "Si", "C", "Si", "C", "Si", "C", "Si", "C", "Si", "C", "Si", "C", "Si", "C", "Si", "C", "Si", "C", "Si", "C", "Si", "C", "Si", "C", "Si", "C", "Si", "C", "Si", "C", "Si", "C", "Si", "C", "Si", "C", "Si", "C", "Si", "C", "Si", "C", "Si", "C", "Si", "C", "Si", "C", "Si", "C", "Si", "C", "Si", "C", "Si", "C", "Si", "C", "Si", "C", "Si", "C", "Si", "C", "Si", "C", "Si", "Si", "Si", "C", "C", "C", "C", "Si", "C", "C", "Si", "Si", "C", "Si", "Si", "C", "C", "Si", "Si", "C", "C", "Si", "C", "Si", "C", "C", "Si", "Si", "Si", "C", "Si", "Be", "Be", "Be", "Pd", "Pd", "Pd", "Pd", "Be", "Be", "Pd", "Pd", "Be", "Be", "Be", "Pd", "Pd", "Pd", "Be", "Be", "Be", "Pd", "Pd", "Pd", "Be", "Be", "Be", "Pd", "Pd", "Pd", "Be", "Be", "Be", "Pd", "Pd", "Pd", "Be", "Be", "Be", "Pd", "Pd", "Pd"], "cartesian_positions_angstrom": [[2.737, 2.039, -12.911], [2.743, 7.788, -12.878], [2.733, 4.86, -12.862], [4.595, 6.32, -12.447], [4.594, 0.519, -12.368], [4.634, 3.404, -12.289], [0.409, 4.778, -11.734], [0.372, 7.82, -11.743], [0.278, 2.035, -11.698], [2.154, 0.644, -11.141], [2.283, 6.302, -11.007], [2.171, 3.448, -11.026], [4.136, 4.787, -10.489], [4.066, 1.983, -10.432], [5.93, 6.176, -10.129], [5.883, 0.493, -9.943], [3.688, 8.378, -9.845], [5.995, 3.351, -9.435], [1.742, 1.974, -8.77], [1.591, 6.599, -8.473], [3.134, 7.619, -8.4], [0.011, 7.616, -8.37], [4.624, 6.592, -8.259], [4.168, 2.424, -8.226], [1.587, 5.365, -7.02], [0.008, 4.305, -7.042], [1.557, 1.123, -6.999], [6.145, 0.08, -6.962], [3.156, 4.286, -6.895], [4.574, 1.134, -6.887], [3.077, 0.011, -6.908], [4.643, 5.414, -6.865], [4.63, 6.546, -5.365], [3.079, 3.254, -5.343], [4.622, 2.181, -5.355], [3.072, 7.612, -5.382], [1.542, 6.51, -5.42], [6.165, 3.265, -5.427], [1.543, 2.181, -5.412], [6.168, 7.642, -5.409], [0.0, 0.0, -3.848], [4.618, 5.442, -3.848], [0.0, 4.354, -3.848], [4.618, 1.088, -3.848], [3.079, 0.0, -3.848], [1.539, 5.442, -3.848], [3.079, 4.354, -3.848], [1.539, 1.088, -3.848], [1.539, 2.177, -2.309], [0.0, 7.619, -2.309], [1.539, 6.531, -2.309], [0.0, 3.265, -2.309], [4.618, 2.177, -2.309], [3.079, 7.619, -2.309], [4.618, 6.531, -2.309], [3.079, 3.265, -2.309], [3.079, 4.354, -0.77], [1.539, 1.088, -0.77], [3.079, 0.0, -0.77], [1.539, 5.442, -0.77], [6.157, 4.354, -0.77], [4.618, 1.088, -0.77], [6.157, 0.0, -0.77], [4.618, 5.442, -0.77], [4.618, 6.531, 0.77], [3.079, 3.265, 0.77], [4.618, 2.177, 0.77], [3.079, 7.619, 0.77], [1.539, 6.531, 0.77], [0.0, 3.265, 0.77], [1.539, 2.177, 0.77], [0.0, 7.619, 0.77], [0.0, 0.0, 2.309], [4.618, 5.442, 2.309], [0.0, 4.354, 2.309], [4.618, 1.088, 2.309], [3.079, 0.0, 2.309], [1.539, 5.442, 2.309], [3.079, 4.354, 2.309], [1.539, 1.088, 2.309], [1.539, 2.177, 3.848], [0.0, 7.619, 3.848], [1.539, 6.531, 3.848], [0.0, 3.265, 3.848], [4.618, 2.177, 3.848], [3.079, 7.619, 3.848], [4.618, 6.531, 3.848], [3.079, 3.265, 3.848], [3.075, 4.355, 5.39], [1.537, 1.089, 5.389], [3.075, -0.0, 5.391], [1.537, 5.445, 5.394], [-0.003, 4.357, 5.381], [4.616, 1.088, 5.383], [-0.001, -0.002, 5.391], [4.614, 5.446, 5.389], [4.613, 2.175, 6.916], [-0.004, 3.269, 6.912], [4.61, 6.533, 6.933], [1.533, 2.174, 6.932], [1.537, 6.535, 6.938], [3.072, 7.62, 6.934], [3.072, 3.266, 6.934], [-0.004, 7.618, 6.937], [4.604, 1.069, 8.443], [-0.004, 4.371, 8.44], [4.611, 5.456, 8.47], [1.53, 1.087, 8.477], [3.073, 4.366, 8.471], [-0.002, -0.006, 8.481], [1.538, 5.457, 8.489], [3.06, -0.01, 8.485], [4.615, 2.188, 9.931], [-0.013, 3.268, 9.929], [3.066, 3.261, 10.006], [1.517, 2.186, 10.017], [4.6, 6.529, 10.036], [-0.003, 7.596, 10.041], [3.074, 7.624, 10.058], [1.538, 6.508, 10.072], [4.668, 1.149, 11.481], [6.033, 4.317, 11.484], [1.531, 1.116, 11.528], [4.579, 5.461, 11.54], [6.139, 0.022, 11.543], [3.074, 4.354, 11.555], [3.09, 0.072, 11.59], [1.455, 5.36, 11.642], [5.084, 2.505, 12.756], [1.055, 6.573, 12.893], [4.691, 6.301, 13.08], [1.335, 0.78, 13.214], [2.762, 2.558, 13.545], [2.965, 7.918, 13.818], [2.584, 5.198, 13.86], [6.021, 7.998, 14.173], [4.302, 0.91, 14.508], [4.343, 3.809, 14.615], [0.1, 2.219, 14.844], [0.007, 5.244, 14.918], [1.944, 0.807, 15.45], [1.879, 3.748, 15.55], [1.785, 6.725, 15.525], [3.766, 2.285, 16.282], [3.754, 5.296, 16.263], [3.824, 8.12, 16.322], [5.649, 3.771, 16.726], [5.678, 6.718, 16.696], [5.692, 0.764, 16.644], [1.317, 5.24, 17.472], [1.325, 8.111, 17.398], [1.31, 2.3, 17.411], [3.174, 3.811, 18.078], [3.189, 6.7, 18.148], [3.181, 0.832, 18.117], [5.042, 5.223, 18.686], [5.092, 8.126, 18.741], [5.057, 2.321, 18.69], [0.754, 3.777, 19.293], [0.769, 6.681, 19.329], [0.756, 0.856, 19.302], [2.621, 5.233, 20.002], [2.605, 8.14, 19.949], [2.605, 2.33, 19.944], [4.471, 3.749, 20.567], [4.485, 6.68, 20.595], [4.481, 0.884, 20.582], [0.15, 5.219, 21.18], [0.216, 8.137, 21.242], [0.176, 2.324, 21.171]]}}], "notes_on_the_results": {"notes": ["the search could add or remove atoms at the chemical potentials given, as if from a reservoir, and the interface energy includes what that gained; had the two crystals been their only source, with pure elements left over, the same cells would give 2.79 J/m², or less if those elements reacted in turn"]}, "run_times": ["structure search with the learned potential PET-MAD, 2 runs (149 to 170 atoms): 887 to 1,094 s each on 16 vCPUs (AMD EPYC).", "r²SCAN relaxation in our DFT code (170 atoms): 137 s on 16 vCPUs (Intel Xeon).", "r²SCAN single point in our DFT code (170 atoms): 494 s on 16 vCPUs (Intel Xeon)."]}